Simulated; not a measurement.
{"formula": "NaH2AsO4·H2O", "space_group": "P2_1/m", "property": "effective masses", "method": {"name": "r²SCAN+rVV10 without spin–orbit coupling or phonons, as the bare bands' conductivity masses, averaged over each edge's carriers at 300 K", "program": "The DFT code and BoltzTraP2 26.3.1", "known_error": "We have no test on bands as narrow as its holes', whose masses depend strongly on the functional, and whose real carriers often hop as small polarons, while in our tests the electrons' masses of 12 semiconductors were 8% off HSE06's."}, "notes": ["The layers lie in the bc plane.", "A carrier's mass is the harmonic mean over directions.", "The distance to the next band is the least at one k-point, among the states within 0.1 eV of the edge.", "Coordinates of k are in the reciprocal axes of the conventional cell.", "The remaining notes are on the crystal's structure and ground state.", "The gap in r²SCAN+rVV10 is typically 20 to 30% too narrow, by our tests."], "caution": "Some of these results are doubtful; see the notes after them.", "structure": {"cell": {"a": 5.353, "b": 7.06, "c": 5.844, "beta": 92.54}, "sites": [["Na", "2a", 0, 0, 0], ["H", "2e", 0.3256, 0.25, 0.7946], ["H", "2e", 0.4542, 0.25, 0.0387], ["H", "4f", 0.2526, 0.059, 0.415], ["As", "2e", 0.6882, 0.25, 0.4775], ["O", "2e", 0.2905, 0.25, 0.9581], ["O", "2e", 0.3746, 0.25, 0.5013], ["O", "2e", 0.7728, 0.25, 0.2097], ["O", "4f", 0.1926, 0.5682, 0.3542]], "relaxed_in": "r²SCAN+rVV10", "starting_structure": "a measured one, of the deuterated compound, from the Crystallography Open Database"}, "values": {"electron_mass_mₑ": 0.56, "electron_masses_by_direction_mₑ": {"along b": 0.54, "normal to the bc plane": 0.54, "along c": 0.6}, "electron_mass_within_layers_mₑ": 0.56, "electron_density_of_states_mass_mₑ": 0.55, "effective_density_of_conduction_states_at_300_K_per_cm3": 1e+19, "conduction_bottom_at": "Γ", "distance_to_the_next_conduction_band_eV": 1.79, "hole_mass_mₑ": 8.2, "hole_masses_by_direction_mₑ": {"at 6° from [10−1]": 3.6, "along b": 16, "along [101]": 35}, "hole_mass_within_layers_mₑ": 9.7, "hole_density_of_states_mass_mₑ": 13, "effective_density_of_valence_states_at_300_K_per_cm3": 1.2e+21, "valence_top_at": "near k = (0.4, 0.01, 0.34)", "distance_to_the_next_valence_band_eV": 0.0}, "ground_state": {"method": "r²SCAN+rVV10", "program": "dft", "energy_above_hull_meV_per_atom": 0, "magnetic_order": "none"}, "notes_on_the_results": {"notes": ["HSE06 puts the valence top at zone-boundary point k = (0.5, 0, −0.5), so the holes' masses may differ from these.", "The remaining notes are on the crystal's structure and ground state.", "Its volume ends 6% smaller than in the measured structure from which it began. The calculation leaves out thermal and zero-point expansion."]}, "run_times": {"this_property": ["r²SCAN+rVV10 single point with band energies, 5 runs (22 atoms, 48 k-points): from 9 s to 22 s (both of those: bands at 320 k-points) on 16 vCPUs (AMD EPYC), summing to 64 s.", "r²SCAN+rVV10 single point with band energies (22 atoms, 48 k-points, bands at 1 k-point): 8 s on 4 vCPUs (AMD EPYC).", "BoltzTraP2, band interpolation and Boltzmann transport (22 atoms, 7 bands, 532 irreducible k-points): 5 s on 4 vCPUs (AMD EPYC).", "Together these used 18 vCPU-minutes."]}}